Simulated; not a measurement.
{"formula": "SrZn(AsO4)(OH)", "space_group": "P2_12_12_1", "property": "large polarons", "method": {"name": "r²SCAN, by Fröhlich's model and Feynman's solution of it, from the band masses, the Born charges and the vibrations at Γ", "program": "dft", "known_error": "In our tests on six simple semiconductors and halides, the electrons' coupling lay within 20% of the value that follows from measurements in five (listed by Devreese, arXiv:cond-mat/0004497) and was half of it in CuCl (whose measured phonon we took from memory), and holes, edges of d or f bands and compounds of Pb, Bi or Po weren't tested."}, "notes": ["Spin–orbit coupling is left out. Where an edge is made of the levels of As, other than s levels, it can change that carrier's mass severalfold, and the other values change with the mass.", "Masses are in electron masses, at the polar phonons' energy from each band edge, and α is the Fröhlich coupling. The model leaves out short-range forces, which can trap a carrier whatever its α.", "Here k is in the reciprocal vectors of the cell that is given.", "The remaining notes are on the crystal's structure and ground state.", "The gap in r²SCAN is typically 20 to 30% too narrow, by our tests."], "caution": "Some of these results are doubtful; see the notes after them.", "structure": {"cell": {"a": 6.035, "b": 7.656, "c": 9.276}, "sites": [["Sr", "4a", 0.0278, 0.1341, 0.1687], ["Zn", "4a", 0.2345, 0.268, 0.5094], ["H", "4a", 0.0144, 0.0031, 0.4917], ["As", "4a", 0.0136, 0.6217, 0.6841], ["O", "4a", 0.005, 0.1115, 0.4365], ["O", "4a", 0.0096, 0.9462, 0.9293], ["O", "4a", 0.0671, 0.7917, 0.5728], ["O", "4a", 0.2288, 0.1457, 0.725], ["O", "4a", 0.2392, 0.6078, 0.7931]], "relaxed_in": "r²SCAN", "starting_structure": "a calculated one from the Materials Project"}, "values": {"electron_frohlich_coupling": 2.33, "electron_polaron_binding_meV": 122, "electron_polaron_mass_m_e": 0.64, "hole_frohlich_coupling": 5.93, "hole_polaron_binding_meV": null, "hole_polaron_mass_m_e": null, "mean_longitudinal_polar_phonon_meV": 51}, "ground_state": {"method": "r²SCAN", "program": "dft", "energy_above_hull_meV_per_atom": 0, "magnetic_order": "none"}, "notes_on_the_results": {"notes": ["ε∞ is 3.19 and ε₀ is 9.94, and 1/ε∞ − 1/ε₀, as a mean over directions, is 0.212. The longitudinal polar modes that screen most lie between 26 and 105 meV. One mean stands for them only roughly.", "Electrons, at Γ: the conductivity mass is 0.41, and α uses ⟨√m⟩² = 0.41. Summed over the polar modes, α is 2.33, and with a mean phonon of 51 meV the length √(ħ/2mω) is 13.6 Å. The polaron is bound by 122 meV, and its mass is 0.64.", "Holes, at Γ: the conductivity mass is 2.0, and α uses ⟨√m⟩² = 2.6. Summed over the polar modes, α is 5.93, and with a mean phonon of 51 meV the length √(ħ/2mω) is 5.3 Å. The polaron is bound by 338 meV, and its mass is 61. With the band's anisotropy, the coupling is taken to add to the polaron's mass as α = 7.95 would in a round band. By direction and band, the masses run from about 0.86 to 6.5 or more, so one mass stands for them only roughly. The polaron's binding and mass count as no value, since so strongly coupled a carrier may well trap itself and hop, which a large polaron's model doesn't describe. Another valley at the zone-boundary point k = (0, 0.5, 0.5), 0.06 eV further from the gap, is left out."]}, "run_times": {"this_property": ["r²SCAN DFPT Γ-point phonons, permittivity and Born charges with their ground state (36 atoms, 24 k-points, further k-points of its own for the field's response): 3.8 min on 16 vCPUs (Intel Xeon).", "r²SCAN single point with band energies (36 atoms, 24 k-points, bands at 56 k-points): 45 s on 16 vCPUs (Intel Xeon).", "r²SCAN single point with band energies, 3 runs (36 atoms, 24 k-points, bands at 4 k-points): 34 to 45 s each on 4 vCPUs (Intel Xeon), summing to 1.9 min.", "Together these used 80 vCPU-minutes."]}}